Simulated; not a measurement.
{"formula": "AgBi2CuO2Se2", "space_group": "P-4m2", "property": "relaxed structure and formation energy", "method": {"name": "r²SCAN", "program": "dft", "known_error": "On compounds other than oxides and halides in our tests, it missed measured formation enthalpies by 0.06 eV per atom and volumes by 1.6% on average. Its competing phases and elements may have used one too. Put on one zero, their energies agreed within 0.13 meV per atom in nine of ten, but about one magnetic run in fifty ended in another state."}, "notes": ["A learned potential took the relaxation's first steps, and DFT finished it. No distortion of lower symmetry was looked for, except any that an order of spins or orbitals brings, so the crystal may be unstable against one.", "The values with spin–orbit coupling rest on a further run, with no atom moved. All the others leave it out. In our tests on four compounds of Pb, formation energies lay 0.12 eV per atom below measured enthalpies on average without the coupling, and 0.03 below with it.", "The hull is built from a list of measured and predicted phases of these elements, in the same method. Most of those were relaxed by a learned potential and then loosely by DFT, which in a few left the potential's cell as it was.", "In our tests the cohesive energies of 22 transition metals missed by 0.4 eV per atom on average, and a compound carries its elements' errors in proportion.", "Without spin–orbit coupling, which lowers free atoms of Tl, Pb, Bi and Po, the cohesive energy is too high.", "A label such as O1 counts that element's sites, in the structure's order.", "Our list of phases has no other structure of this formula, so none was compared.", "r²SCAN binds monovalent Cu in oxides too weakly against divalent Cu and the metal, by about 0.1 eV for each Cu atom in our test against measurement. So it makes Cu₂O unstable against CuO and Cu, though the real one is stable.", "Its two gaps alone don't show whether spin–orbit coupling has inverted the bands.", "r²SCAN puts Cu's and Ag's filled d levels too high, so such a compound's gap is typically 0.6 to 1.1 eV too narrow, and can close.", "With spin–orbit coupling a gap in r²SCAN is usually too narrow, unless the bands are inverted, so it needn't be nearer the real one than the gap without."], "caution": "Some of these results are doubtful; see the notes after them.", "structure": {"cell": {"a": 3.949, "c": 9.36}, "sites": [["Ag", "1a", 0, 0, 0], ["Bi", "2g", 0, 0.5, 0.367], ["Cu", "1b", 0.5, 0.5, 0], ["O", "1c", 0.5, 0.5, 0.5], ["O", "1d", 0, 0, 0.5], ["Se", "2g", 0, 0.5, 0.8104]], "relaxed_in": "r²SCAN", "before_relaxation": {"source": "a calculated one from the Open Quantum Materials Database", "space_group": "P-4m2", "cell": {"a": 3.971, "c": 9.239}, "sites": [["Ag", "1a", 0, 0, 0], ["Bi", "2g", 0, 0.5, 0.3643], ["Cu", "1b", 0.5, 0.5, 0], ["O", "1c", 0.5, 0.5, 0.5], ["O", "1d", 0, 0, 0.5], ["Se", "2g", 0, 0.5, 0.8083]]}}, "values": {"formation_energy_eV_per_atom": -0.691, "energy_above_hull_meV_per_atom": 27, "cohesive_energy_eV_per_atom": 3.45, "band_gap_eV": 0.65, "gap_is_direct": false, "least_direct_gap_eV": 0.81, "density_g_per_cm3": 8.86, "volume_Å3_per_atom": 18.25, "magnetic_order": "none", "formation_energy_with_spin_orbit_eV_per_atom": -0.582, "band_gap_with_spin_orbit_eV": 0.39, "least_direct_gap_with_spin_orbit_eV": 0.47, "dimensions_of_bonding": 3, "is_polar": false, "nearest_neighbours_Å": {"Bi–O": 2.33, "Ag–Se": 2.65, "Cu–Se": 2.65}, "neighbours": {"Ag": "4 Se at 2.65 Å and 4 Cu at 2.79 Å [AgSe₄ tetrahedron, angles 96 to 117°]", "Bi": "4 O at 2.33 Å and 4 Se at 3.25 Å", "Cu": "4 Se at 2.65 Å and 4 Ag at 2.79 Å [CuSe₄ tetrahedron, angles 96 to 117°]", "O1": "4 Bi at 2.33 Å", "O2": "4 Bi at 2.33 Å", "Se": "2 Ag at 2.65 Å, 2 Cu at 2.65 Å and 4 Bi at 3.25 Å"}, "shortest_distances_of_other_pairs_Å": {"Bi–Bi": 3.74, "Ag–Ag": 3.95, "Cu–Cu": 3.95, "Ag–Bi": 3.96, "Bi–Cu": 3.96}, "lowest_mixture_of_other_formulas": [{"formula": "AgBiOSe", "space_group": "P4/nmm", "share_of_atoms": 0.5, "formation_energy_eV_per_atom": -0.713, "structure_is_from": "Alexandria"}, {"formula": "BiCuOSe", "space_group": "P4/nmm", "share_of_atoms": 0.5, "formation_energy_eV_per_atom": -0.723, "structure_is_from": "the Materials Project"}], "energy_above_that_mixture_meV_per_atom": 27}, "notes_on_the_results": {"notes": ["With a gap as narrow as this crystal's, r²SCAN can put the wrong valley lowest, as it does in Ge.", "Through its 4 Se, Ag shares edges with 4 Bi and 4 Cu, and corners with 4 Ag (Ag–Se–Ag 96°) and 8 Bi. Through its 4 O and 4 Se, Bi shares faces with 4 Bi, edges with 2 Ag, 4 Bi and 2 Cu, and corners with 4 Ag, 4 Bi and 4 Cu. Through its 4 Se, Cu shares edges with 4 Ag and 4 Bi, and corners with 8 Bi and 4 Cu (Cu–Se–Cu 96°).", "The strongest bonds, judged by their lengths, form layers, but the longer bonds between those, of which the shortest is Bi–Se at 3.25 Å, add up to enough for the network to count as three-dimensional.", "The formation energy is relative to fcc Ag, rhombohedral Bi, fcc Cu, O₂ molecules and trigonal Se.", "No moments survive from a start with parallel spins.", "The band gap is indirect, from a point near k = (0.19, 0.19, 0) to Z. The least direct gap lies at Z. Here k is in the reciprocal axes of the conventional cell."]}, "run_times": {"relaxation_and_ground_state": ["The learned potential PET-MAD, first guess at the structure, which DFT may not use (8 atoms): 10 s on 4 vCPUs (Intel Xeon).", "r²SCAN single point, 3 runs (8 atoms): from 9 s (100 k-points) to 16 s (256 k-points) on 4 vCPUs (AMD EPYC), summing to 40 s.", "r²SCAN relaxation, 2 runs (8 atoms): 24 s (128 k-points, 6 steps) and 33 s (256 k-points, 5 steps) on 4 vCPUs (AMD EPYC).", "r²SCAN single point with band energies, 3 runs (8 atoms, 144 k-points): from 12 s (bands at 9 k-points) to 29 s (bands at 104 k-points) on 4 vCPUs (AMD EPYC), summing to 58 s.", "r²SCAN+SOC single point with band energies (8 atoms, 100 k-points, bands at 12 k-points): 40 s on 4 vCPUs (AMD EPYC).", "r²SCAN+SOC single point with band energies (8 atoms, 100 k-points, with a search for the band edges over many further k-points): 12 s on 16 vCPUs (AMD EPYC).", "Together these used 17 vCPU-minutes."]}}